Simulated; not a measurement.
{"formula": "AgZnAl2", "space_group": "R-3m", "property": "relaxed structure and formation energy", "method": {"name": "r²SCAN", "program": "dft", "known_error": "On alloys and other crystals with few anions or none in our tests, it missed measured formation enthalpies by 0.05 eV per atom and volumes by 1.5% on average. Its competing phases and elements may have used any of our builds. Put on one zero, their energies agreed within 0.13 meV per atom in nine of ten, but about one magnetic run in fifty ended in another state."}, "notes": ["A learned potential took the relaxation's first steps, and DFT finished it. No distortion of lower symmetry was looked for, except any that an order of spins or orbitals brings, so the crystal may be unstable against one.", "The hull is built from a list of measured and predicted phases of these elements, in the same method. Most of those were relaxed by a learned potential and then loosely by DFT, which in a few left the potential's cell as it was.", "In our tests the cohesive energies of 22 transition metals missed by 0.4 eV per atom on average, and a compound carries its elements' errors in proportion.", "The states at the Fermi level are averaged over about 0.1 eV.", "The formation energy is relative to fcc Ag, hcp Zn and fcc Al.", "Our list of phases has no other structure of this formula, so none was compared."], "values": {"formation_energy_eV_per_atom": 0.0, "energy_above_hull_meV_per_atom": 28, "cohesive_energy_eV_per_atom": 2.88, "band_gap_eV": 0.0, "states_at_fermi_level_per_eV_per_atom": 0.26, "unenhanced_sommerfeld_coefficient_mJ_per_K2_per_mol_of_atoms": 0.61, "density_g_per_cm3": 5.91, "volume_Å3_per_atom": 15.96, "magnetic_order": "none", "dimensions_of_bonding": 3, "is_polar": false, "nearest_neighbours_Å": {"Zn–Al": 2.7, "Ag–Al": 2.77}, "neighbours": {"Ag": "6 Al at 2.77 Å and 6 Ag at 2.93 Å [cuboctahedron]", "Zn": "6 Al at 2.70 Å and 6 Zn at 2.93 Å [cuboctahedron]", "Al": "3 Zn at 2.70 Å, 3 Ag at 2.77 Å and 6 Al at 2.93 Å [cuboctahedron]"}, "lowest_mixture_of_other_formulas": [{"formula": "AgZn2", "space_group": "Fd-3m", "share_of_atoms": 0.375, "formation_energy_eV_per_atom": -0.048, "structure_is_by_analogy": true}, {"formula": "Al", "share_of_atoms": 0.375}, {"formula": "AgAl", "space_group": "Pmmn", "share_of_atoms": 0.25, "formation_energy_eV_per_atom": -0.043, "structure_is_from": "Alexandria"}], "energy_above_that_mixture_meV_per_atom": 28}, "structure": {"cell": {"a": 2.933, "c": 25.709}, "sites": [["Ag", "3a", 0, 0, 0], ["Zn", "3b", 0, 0, 0.5], ["Al", "6c", 0, 0, 0.2482]], "relaxed_in": "r²SCAN", "before_relaxation": {"source": "a calculated one from the Alexandria database", "space_group": "R-3m", "cell": {"a": 2.971, "c": 25.918}, "sites": [["Ag", "3a", 0, 0, 0], ["Zn", "3b", 0, 0, 0.5], ["Al", "6c", 0, 0, 0.249]]}}, "notes_on_the_results": {"notes": ["The relaxed crystal is itself among the listed phases, one from Alexandria.", "No lower state came from starting with parallel spins."]}, "run_times": {"relaxation_and_ground_state": ["The learned potential PET-MAD, first guess at the structure, which DFT may not use (4 atoms): 19 s on 4 vCPUs (AMD EPYC).", "r²SCAN single point, 4 runs (4 atoms): from 6 s (128 k-points, spin-polarised) to 7 s (675 k-points, spin-polarised, light settings) on 4 vCPUs (AMD EPYC), summing to 26 s.", "r²SCAN relaxation (4 atoms, 675 k-points, 6 steps): 10 s on 4 vCPUs (AMD EPYC).", "r²SCAN relaxation (4 atoms, 3,456 k-points, 5 steps): 10 s on 16 vCPUs (AMD EPYC).", "r²SCAN single point with band energies (4 atoms, 784 k-points, bands at 338 k-points): 8 s on 4 vCPUs (AMD EPYC).", "Together these used 6.9 vCPU-minutes."]}}